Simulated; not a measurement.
{"formula": "CaPd2F6", "space_group": "C2/c", "property": "Seebeck coefficient against doping and temperature", "of": {"carriers": "holes"}, "method": {"name": "Boltzmann equation at a constant relaxation time, on HSE06's bands with spin–orbit coupling, as our own script fitted them to its levels and r²SCAN's", "program": "The DFT code and BoltzTraP2 26.3.1", "known_error": "In our tests on 16 doped crystals with gaps under 1 eV in r²SCAN, it missed 66 measured coefficients by 20 μV/K in the median, and nine in ten by under 70."}, "notes": ["BoltzTraP2 interpolated the bands from 185 k-points that symmetry leaves distinct, and misses further points near the edges by about 1 meV.", "Each mass is that of one parabolic band with as many holes and the same conductivity or Seebeck coefficient.", "While one sign of carrier conducts, the coefficient depends on how the relaxation time changes with energy, and not on its length. The second set of values has scattering in proportion to the density of states, which in doped crystals missed measurements by more, nearly always falling short, and sometimes had the wrong sign.", "The highest power factor is sought among the dopings of 10¹⁷ to 10²¹ per cm³ that give the coefficient the carriers' own sign, and leave the Fermi level within 0.5 eV of the gap.", "Doping only moves the Fermi level in the static crystal's bands, which is crude at 10²¹ per cm³. Phonon drag and polarons are left out, and whether the crystal can be so doped or so heated isn't calculated."], "caution": "Some of these results are doubtful; see the notes after them.", "structure": {"cell": {"a": 12.084, "b": 6.606, "c": 6.889, "beta": 94.35}, "sites": [["Ca", "4e", 0, 0.159, 0.25], ["Pd", "8f", 0.2434, 0.4974, 0.4795], ["F", "8f", 0.0919, 0.4044, 0.4127], ["F", "8f", 0.097, 0.0721, 0.967], ["F", "8f", 0.2476, 0.3513, 0.7327]], "relaxed_in": "r²SCAN", "starting_structure": "a calculated one from the Alexandria database"}, "values": {"net_doping_per_cm3": [1e+18, 1e+19, 1e+20, 1e+21], "seebeck_coefficient_microvolt_per_K": {"300 K": [659, 460, 262, 76], "600 K": [718, 519, 321, 126], "900 K": [749, 551, 352, 154]}, "seebeck_coefficient_with_scattering_by_density_of_states_microvolt_per_K": {"300 K": [653, 455, 257, 71], "600 K": [711, 512, 314, 118], "900 K": [738, 540, 341, 140]}, "seebeck_coefficient_by_axis_microvolt_per_K": {"best conducting": {"300 K": [656, 458, 260, 74], "600 K": [714, 516, 318, 123], "900 K": [747, 548, 350, 152]}, "second": {"300 K": [664, 465, 267, 80], "600 K": [724, 525, 327, 131], "900 K": [753, 555, 356, 156]}, "third": {"300 K": [663, 465, 274, 134], "600 K": [792, 594, 398, 209], "900 K": [842, 644, 445, 243]}}, "conductivity_over_relaxation_time_1e18_per_ohm_m_s": {"300 K": [0.012, 0.12, 1.2, 12], "600 K": [0.012, 0.12, 1.2, 11], "900 K": [0.011, 0.11, 1.1, 10]}, "conductivity_over_relaxation_time_by_axis_1e18_per_ohm_m_s": {"best conducting": {"300 K": [0.025, 0.25, 2.5, 23], "600 K": [0.023, 0.23, 2.3, 22], "900 K": [0.022, 0.22, 2.2, 20]}, "second": {"300 K": [0.012, 0.12, 1.2, 12], "600 K": [0.012, 0.12, 1.2, 12], "900 K": [0.011, 0.11, 1.1, 11]}, "third": {"300 K": [1.3e-05, 0.00012, 0.0012, 0.015], "600 K": [1.7e-05, 0.00017, 0.0017, 0.023], "900 K": [2.3e-05, 0.00023, 0.0024, 0.029]}}, "fermi_level_below_the_valence_band_top_eV": {"300 K": [-0.15, -0.09, -0.02, 0.09], "600 K": [-0.33, -0.21, -0.09, 0.08], "900 K": [-0.53, -0.35, -0.17, 0.05]}, "conductivity_mass_in_electron_masses": {"300 K": [2.3, 2.3, 2.3, 2.4], "600 K": [2.4, 2.4, 2.4, 2.5], "900 K": [2.6, 2.6, 2.6, 2.7]}, "seebeck_mass_in_electron_masses": {"300 K": [3.6, 3.6, 3.5, 2.6], "600 K": [2.8, 2.8, 2.8, 2.4], "900 K": [2.4, 2.4, 2.4, 2.1]}, "highest_power_factor_over_relaxation_time_1e10_W_per_m_K2_s": {"300 K": 10, "600 K": 19, "900 K": 25}, "doping_at_that_power_factor_per_cm3": {"300 K": 3e+20, "600 K": 6e+20, "900 K": 7e+20}, "seebeck_coefficient_at_that_power_factor_microvolt_per_K": {"300 K": 170, "600 K": 173, "900 K": 180}, "gap_of_these_bands_eV": 2.71}, "ground_state": {"method": "r²SCAN", "program": "dft", "energy_above_hull_meV_per_atom": 107, "magnetic_order": "none"}, "notes_on_the_results": {"notes": ["The bands are r²SCAN's, corrected by a fit to HSE06's own levels at 38 k-points. Near the edges the fit misses a point that is left out of it by about 2 meV, on average.", "The bands have a gap of 2.71 eV, against a gap of 0.97 eV in r²SCAN with spin–orbit coupling.", "Within 0.3 eV of their top, the valence bands have maxima at the zone-boundary point k = (1, 0, 0) (one valley). Here k is in the reciprocal axes of the conventional cell. Valleys with a barrier of under 15 meV between them count as one.", "The values without an axis are for grains of all orientations side by side. In so low a symmetry the axes are the conductivity's principal ones, which are found anew at each doping and temperature. It can conduct under 5% as well along the third as it does at best, so the coefficient there is of little use.", "The remaining notes are on the crystal's structure and ground state.", "In our tests on compounds of Rh, Ir, Pd, Pt or Au with oxygen or a halogen, so narrow a gap in r²SCAN was typically 45 to 65% narrower than HSE06's, which may itself be too wide."]}, "run_times": {"this_property": ["r²SCAN+SOC single point with band energies, 5 runs (18 atoms, 72 k-points): from 32 s (bands at 8 k-points) to 61 s (bands at 76 k-points) on 16 vCPUs (Intel Xeon), summing to 4.0 min.", "Gaussian-process model of a hybrid's correction to the bands, 3 runs: 1 to 2 s each on 4 vCPUs (AMD EPYC), summing to 4 s.", "HSE06+SOC single point with band energies, 3 runs (18 atoms, 18 k-points, light settings): from 83 s (bands at 9 k-points) to 2.2 min (bands at 12 k-points) on 32 vCPUs (Intel Xeon), summing to 5.4 min.", "BoltzTraP2, band interpolation and Boltzmann transport (18 atoms, 12 bands, 185 irreducible k-points): 4 s on 4 vCPUs (AMD EPYC).", "BoltzTraP2, band interpolation and search for valleys (18 atoms, 12 bands, 185 irreducible k-points): 2 s on 4 vCPUs (AMD EPYC).", "Together these used 3.9 vCPU-hours."]}}